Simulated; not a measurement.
{"formula": "Mg2PtCu", "space_group": "Pmmm", "property": "Bader charges", "method": {"name": "r²SCAN, with Bader's analysis of the density", "program": "our DFT code", "known_error": "In our tests on over 100 crystals, our DFT code's and VASP's mean charges of an element differed by 0.01 e in the median, and by about 0.3 e at most, in perchlorates, where our DFT code's match a calculation with all the electrons."}, "notes": ["A Bader charge is not an oxidation state: in a salt it's usually smaller, and in an alloy it also counts how the atoms share the space.", "Our own script averages the atoms' charges, and gives any maximum of the density on a bond between two like atoms of a non-metal or metalloid to those atoms.", "Electrons between the atoms, as in an electride, count as an atom's unless the density has a maximum there.", "The values leave out spin–orbit coupling."], "values": {"mean_charges_e": {"Mg": 1.59, "Pt": -1.94, "Cu": -1.25}, "mean_basin_volumes_Å3": {"Mg": 5.5, "Pt": 27.8, "Cu": 22.8}}, "structure": {"cell": {"a": 3, "b": 3.379, "c": 6.069}, "sites": [["Mg", "2q", 0, 0, 0.2481], ["Pt", "1f", 0.5, 0.5, 0], ["Cu", "1h", 0.5, 0.5, 0.5]], "relaxed_in": "r²SCAN", "starting_structure": "a calculated one from the Alexandria database"}, "ground_state": {"method": "r²SCAN", "program": "our DFT code", "energy_above_hull_meV_per_atom": 75, "magnetic_order": "none"}, "notes_on_the_results": {"notes": ["The remaining notes are on the crystal's structure and ground state.", "Another structure of this formula, one built by analogy with a form of Mg₂PtAg, in space group Fm-3m, lies 46 meV per atom below the crystal."]}, "run_times": {"this_property": ["Our DFT code, r²SCAN single point with Bader charges (4 atoms, 3,328 k-points): 45 s on 4 vCPUs (Intel Xeon)."]}}